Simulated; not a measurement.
{"formula": "LaAc2ThBi4", "space_group": "P2/m", "property": "orbital make-up of the electronic states", "method": {"name": "r²SCAN+rVV10, with Löwdin's projections of the states", "program": "our DFT code", "known_error": "In our tests on 61 crystals, our DFT code and VASP agreed within 0.05 eV on a centre and 1 point on a share nine times in ten, but another choice of orbitals often changes a share by 10 to 60% of itself, and typically moves a centre by 0.1 eV, or by 0.3 for an early metal's d and 0.7 for a metal's p."}, "notes": ["Our DFT code projects the states on free atoms' orbitals, made orthogonal by Löwdin's method, and our own script averages over energy, so counts and shares are approximate.", "A shell's centre is the mean energy of the middle 80% of its filled states, over all its element's atoms, and its marks are the means around their 10% and 90% points. Its count includes its share of the bonds, so a formally empty shell has one too.", "Energies are from the Fermi level, and states are counted down to −12 eV, or −17 for La 5d, Ac 6d, Th 6d, Bi 6s and Bi 6p. A shell may have gaps between its marks, so its centre is a mean and needn't be a level. Weight in a distant band can pull a mark far out, and the centre too.", "Densities of states are of both spins, and are converged to about 5%, except beside narrow peaks and in dips. Those at the Fermi level are averaged over about 0.1 eV, so beside a steep edge they take in its tail.", "The rest of the states lies in shells that aren't named, such as most elements' outer s, or in no orbital, as between the atoms. Most metals' empty p shells aren't projected on, so their neighbours' counts and shares take in part of that weight.", "The d shells of La, Ac and Th are wide enough to take in part of the neighbours' states, so their weight in the filled states and at the Fermi level can be too high.", "The f shell of La is empty in the free atom, so its count is mixed in from other states, and its weight in the filled states and at the Fermi level depends much on the projection.", "The f shell of Ac is empty in the free atom, so its count is mixed in from other states, and its weight in the filled states and at the Fermi level depends much on the projection.", "The f shell of Th is empty in the free atom, so its count is mixed in from other states, and its weight in the filled states and at the Fermi level depends much on the projection.", "These states are calculated without spin–orbit coupling, which would split Bi 6p, Th 5f and Th 6d."], "structure": {"cell": {"a": 8.185, "b": 4.725, "c": 8.209, "beta": 109.34}, "sites": [["La", "1a", 0, 0, 0], ["Ac", "1f", 0, 0.5, 0.5], ["Ac", "1g", 0.5, 0, 0.5], ["Th", "1e", 0.5, 0.5, 0], ["Bi", "2m", 0.2582, 0, 0.7649], ["Bi", "2n", 0.2496, 0.5, 0.2371]], "relaxed_in": "r²SCAN+rVV10", "starting_structure": "a calculated one from the Alexandria database"}, "values": {"filled_shells": {"La 5d": {"electrons_per_atom": 2.0, "centre_eV": null, "lower_mark_eV": null, "upper_mark_eV": -1.1}, "La 4f": {"electrons_per_atom": 0.2, "centre_eV": -1.73, "lower_mark_eV": -4.1, "upper_mark_eV": -0.6}, "Ac 6d": {"electrons_per_atom": 2.0, "centre_eV": null, "lower_mark_eV": null, "upper_mark_eV": -1.0}, "Ac 5f": {"electrons_per_atom": 0.3, "centre_eV": -3.23, "lower_mark_eV": -10.8, "upper_mark_eV": -1.1}, "Th 6d": {"electrons_per_atom": 2.6, "centre_eV": null, "lower_mark_eV": null, "upper_mark_eV": -1.0}, "Th 5f": {"electrons_per_atom": 0.5, "centre_eV": -1.74, "lower_mark_eV": -3.9, "upper_mark_eV": -0.5}, "Bi 6s": {"electrons_per_atom": 1.6, "centre_eV": -10.88, "lower_mark_eV": -11.2, "upper_mark_eV": -10.6}, "Bi 6p": {"electrons_per_atom": 3.7, "centre_eV": -2.44, "lower_mark_eV": -3.7, "upper_mark_eV": -1.5}}, "states_at_the_fermi_level_per_eV_per_atom": 0.31, "mean_states_per_eV_per_atom_in_ranges_from_the_fermi_level": {"−1.5 to 0 eV": 0.23, "−0.3 to 0 eV": 0.25, "0 to 0.3 eV": 0.44, "0 to 1.5 eV": 1.42}, "shares_at_the_fermi_level_percent": {"Ac 6d": 34, "Th 6d": 22, "La 5d": 15, "Bi 6p": 10, "Th 5f": 9, "Ac 5f": 4, "La 4f": 2, "the rest": 3}, "states_at_the_fermi_level_per_eV_per_atom_of_its_element": {"La 5d": 0.36, "La 4f": 0.06, "Ac 6d": 0.42, "Ac 5f": 0.053, "Th 6d": 0.54, "Th 5f": 0.22, "Bi 6s": 0.002, "Bi 6p": 0.064}}, "ground_state": {"method": "r²SCAN+rVV10", "program": "our DFT code", "energy_above_hull_meV_per_atom": 0, "magnetic_order": "none"}, "notes_on_the_results": {"notes": ["Part of La 5d lies far down, among the s bands, which pull its lower mark down to −7.8 eV, and can pull its centre too, which comes out at −2.49 eV, so neither is given as a value.", "Part of Ac 6d lies far down, among the s bands, which pull its lower mark down to −9.2 eV, and can pull its centre too, which comes out at −2.81 eV, so neither is given as a value.", "Part of Th 6d lies far down, among the s bands, which pull its lower mark down to −7.7 eV, and can pull its centre too, which comes out at −2.65 eV, so neither is given as a value.", "Within 1.5 eV of the Fermi level the density of states, per eV and atom and averaged over about 0.1 eV, is highest (4.12) at the upper end of that range. Within 1.5 eV of the Fermi level it is lowest (0.034) at −0.80 eV."]}, "run_times": {"this_property": ["Our DFT code, r²SCAN+rVV10 single point with density of states (8 atoms, 200 k-points, 1,134-point k-mesh for the density of states): 1.8 min on 16 vCPUs (Intel Xeon)."]}}